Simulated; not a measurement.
{"formula": "Ba8In8O19", "space_group": "Cm", "property": "point defect", "of": {"defect": "O vacancy", "site": ["O", "4b", 0.2162, 0.1133, 0.2605]}, "method": {"name": "r²SCAN supercell at one k-point, searched from several starting structures in PBEsol, corrected for its size, and set against HSE06's band edges", "program": "VASP 6.6.1, with our DFT code for the band edges and the permittivity, and pydefect 0.10.1 for the correction", "known_error": "Seven anion vacancies' levels were 0.6 eV from measured ones on average; formation energies were 0.5 eV off for Schottky and Frenkel pairs, nearly all in halides, and a like calculation of neutral oxygen vacancies was 0.8 eV off."}, "notes": ["The remaining notes are on the crystal's structure and ground state.", "The gap of an oxide of Zn, Cd, In or tetravalent Sn in r²SCAN is often half the real one."], "caution": "Some of these results are doubtful; see the notes after them.", "values": {"host_band_gap_eV": 2.51, "stable_charges": [2, 1, 0, -2], "further_charges_may_be_stable": true, "transition_levels": [{"charges": "+2/+1", "above_valence_band_eV": 0.3, "below_conduction_band_eV": 2.21}, {"charges": "+1/0", "above_valence_band_eV": 0.91, "below_conduction_band_eV": 1.6}, {"charges": "0/-2", "above_valence_band_eV": 2.31, "below_conduction_band_eV": 0.2}], "formation_energy_with_fermi_level_at_valence_band_top_eV": {"+2": -1.34, "+1": -1.04, "0": -0.12, "-1": 2.26, "-2": 4.5}, "formation_energy_with_fermi_level_in_mid_gap_eV": -0.12, "growth_for_these_energies": {"favours_the_defect": "most", "chemical_potentials_from_elements_at_0_K_eV": {"O": -3.16}, "in_equilibrium_with": ["the phases into which the crystal would decompose, in its place", "solid BaIn₇ (structure by analogy)", "solid Ba₃In₂O₆ from the Materials Project", "solid BaIn₂O₄ from OQMD"]}, "unpaired_electrons": {"+2": 0, "+1": 1, "0": 0, "-2": 0}, "capture_of_a_carrier": {"charge_before": 1, "captures": "electron", "zero_phonon_line_eV": 1.6, "relaxation_energy_eV": 0.68, "mean_phonon_energy_meV": 46, "huang_rhys_factor": 14.9, "classical_barrier_to_nonradiative_capture_eV": 0.31, "emission_peak_if_radiative_eV": 0.92, "emission_width_at_300_K_eV": 0.49}}, "structure": {"cell": {"a": 8.632, "b": 16.593, "c": 8.498, "beta": 91.66}, "sites": [["Ba", "4b", 0, 0.1372, 0], ["Ba", "4b", -0.0008, 0.36, 0.5024], ["Ba", "4b", 0.0183, 0.3614, 0.9884], ["Ba", "4b", 0.0235, 0.1454, 0.4871], ["In", "2a", 0.2398, 0, 0.7801], ["In", "2a", 0.3007, 0, 0.2261], ["In", "2a", 0.7503, 0, 0.3308], ["In", "2a", 0.8013, 0, 0.6852], ["In", "4b", 0.2585, 0.2526, 0.2419], ["In", "4b", 0.2576, 0.2527, 0.7441], ["O", "2a", 0.0053, 0, 0.8278], ["O", "2a", 0.365, 0, 0.9926], ["O", "2a", 0.5077, 0, 0.3554], ["O", "4b", 0.0074, 0.2412, 0.7469], ["O", "4b", 0.008, 0.2595, 0.2471], ["O", "4b", 0.2162, 0.1133, 0.2605], ["O", "4b", 0.2198, 0.3883, 0.7602], ["O", "4b", 0.2604, 0.2583, 0.4926], ["O", "4b", 0.2619, 0.243, 0.9933], ["O", "4b", 0.275, 0.1144, 0.702], ["O", "4b", 0.2832, 0.39, 0.2181]], "relaxed_in": "r²SCAN", "starting_structure": "a calculated one from the Materials Project"}, "ground_state": {"method": "r²SCAN", "program": "our DFT code", "energy_above_hull_meV_per_atom": 15, "magnetic_order": "none"}, "notes_on_the_results": {"notes": ["Its formation energy is below zero at every Fermi level, so either the crystal takes up this defect in bulk, or a competing phase that would limit it isn't listed.", "Charges from +2 to −2 were calculated, in a supercell of 105 atoms whose images lie 12.3 Å apart. There, at one mean-value k-point, away from Γ, VASP relaxed 17 defect structures with PBEsol, and then, with r²SCAN, the best at each charge that the defect held. A relaxation stops, often at its first step in the second functional, once it is predicted to gain under 4 meV more in the first or 8 meV in the second, and that gain is counted. One that runs out of steps may have up to 50 meV left. The size correction (after Kumagai and Oba) uses a static permittivity of 13.6 to 19.7 by axis. Of three sites it is on the one that is lowest at a charge of 0, by 0.26 and 1.12 eV in PBEsol. Its other charges were started only there, and on another site its levels may differ. Of the eleven sites that O has, only three were calculated.", "Aligned by the mean electrostatic potential, HSE06's valence-band top lies 0.45 eV below r²SCAN's, and its conduction-band bottom 0.21 eV above r²SCAN's, whose gap is 1.85 eV with the supercell's settings. Unless it is said below, a deep level stays put while those edges move, so its depth changes by that edge's shift.", "The level (0/−2) takes more than one electron at once, but there the charge −1 lies 0.07 eV higher, so near that a negative U isn't shown.", "At a charge of 0, its 2 nearest In (at first 2.04 to 2.35 Å away) move by up to 0.2 Å outwards and 0.1 Å inwards. At a charge of +1, with one unpaired electron and 51% of the atoms' spin on one In and one O, its 2 nearest In (at first 2.04 to 2.35 Å away) move by up to 0.3 Å outwards. At a charge of +2, its 2 nearest In (at first 2.04 to 2.35 Å away) move about 0.3 Å outwards. At a charge of −2, its 2 nearest In (at first 2.04 to 2.35 Å away) move by up to 0.2 Å outwards and 0.2 Å inwards.", "These energies put the crystal 15 meV per atom above its competing phases of other formulas, which is within the functional's error, so it is taken as level with them, which narrows the chemical potentials' range or fixes them.", "At a charge of +1 the defect can capture an electron from the conduction-band bottom, which frees 1.60 eV. The atoms then move, by 3.3 amu^½ Å in mass-weighted distance, and give 0.68 eV to phonons, so the emission peaks at 0.92 eV. Of that relaxation, 0.24 eV is the correction for the cell's size, mostly for the ions' polarisation beyond it. The motion and its forces are only those within the cell. By the forces that set off that motion, the phonons' mean energy is 46 meV, and so the Huang–Rhys factor is 15. That makes the band 0.41 eV wide at half its height in the cold, and 0.49 eV at 300 K. The two states' parabolas cross 0.31 eV up, which is the classical barrier to capture without light. Any error in HSE06's gap passes into these energies. Stiff modes rule the phonons' mean energy, so the Huang–Rhys factor is a lower bound. In our tests in GaN, this method's emission peaks were 0.15 to 0.9 eV too low.", "That near the conduction-band bottom, and at so high a charge, (0/−2) may not lie in the gap at all, given the error of the correction for the cell's size.", "O₂ is taken as no richer than at 1000 K and 1 bar, and all else is at 0 K. With the Fermi level less than 1.04 eV above the valence-band top, or less than 0.26 eV below the conduction-band bottom, its energy is below zero, so it would form until it had pushed the Fermi level back.", "The level (+2/+1) lies inside r²SCAN's own valence band, and would leave the gap if it moved with that edge to HSE06's. The level (0/−2) lies inside r²SCAN's own conduction band, and would leave the gap if it moved with that edge to HSE06's. By this method, the last hole at a charge of +2 is bound hardly more deeply, if at all, than one that traps itself in the perfect crystal, which gains 0.62 eV with its self-interaction avoided. So it may belong or pass to the host, and that charge may not be stable. HSE06 often makes so wide a gap too narrow, by a few tenths of an eV or, in the widest, by over 2 eV, so levels may lie further from one edge or both than is given, and one just inside the true gap may be missed. The edges' error also passes into the formation energies of charged states, and of those with a shallow or localised carrier."]}, "run_times": {"this_property": ["Our DFT code, r²SCAN single point (35 atoms, 16 k-points): 36 s on 4 vCPUs (AMD EPYC).", "Our DFT code, HSE06 single point with band energies (35 atoms, 3×3×3 k-mesh, bands at 3 k-points): 5.3 min on 32 vCPUs (AMD EPYC).", "Our DFT code, r²SCAN single point with band energies (35 atoms, 32 k-points, bands at 4 k-points): 23 s on 16 vCPUs (AMD EPYC).", "Our DFT code, r²SCAN DFPT Γ-point phonons, permittivity and Born charges with their ground state (35 atoms, 32 k-points, further k-points of its own for the field's response): 4.5 min on 16 vCPUs (AMD EPYC).", "pydefect, finite-size charge corrections, 17 runs: 2 to 3 s each on 4 vCPUs, summing to 49 s.", "Its runs, timed or not, include those on the perfect crystal, and any on an element, but not those behind its hull of competing phases."]}}